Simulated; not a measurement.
{"material": "amorphous Si₂N₂O", "defect": "Al in place of Si", "method": "These results are calculated by density functional theory, in the hybrid HSE06 unless a key names another functional. The film is modelled by 6 periodic cells, with no surface, which were chosen from 32 for a low energy, a wide gap and few dangling bonds. First the learned potential PET-MAD-S 1.6 quenched 1 from the melt at about 60 K/ps, with springs to keep hot anions from pairing; learned NEP potentials quenched 5 from the melt at about 4 K/ps and a chosen density, with springs against gas molecules, and the learned PET-MAD-S 1.6 annealed those. r²SCAN then aged each by keeping whichever of over 100 local disturbances lowered it, and r²SCAN+rVV10 relaxed it to zero stress. Plain r²SCAN then relaxed its atoms once more. Each site is a random Si atom of a cell. The film only relaxes about the defect, and isn't melted or annealed with it, so an impurity that was there during growth may be bonded otherwise. Our plane-wave PAW DFT code relaxed each charge at fixed volume and spin, first in r²SCAN (500 eV) from distorted starts and from the neighbouring charges' structures, and then in HSE06 (450 eV) from the best of those, at the k-point (¼, ¼, ¼), with Γ too for the band edges. Spin–orbit coupling and zero-point motion are left out. Charged cells have Kumagai and Oba's correction, and vertical levels that of Gake et al., both in our own code, with the film's dielectric constants from perturbation theory in r²SCAN, at Γ in one to three of its cells.", "known_error": "In our tests, mostly on vacancies, H and main-group guests in oxides and nitrides, a site's thermodynamic level in HSE06 moved by 0.05 eV in VASP at the same structures (root mean square), by 0.2 in a cell four times as large, and by 0.2 with 60% more starts, which moved a mean of six sites by 0.1. Most hardly moved, and a few by 1 eV or more. Those starts moved HSE06's vertical levels by 0.4 eV, and formation energies in both HSE06 and r²SCAN by 0.2, apart from two sites in Si₃N₄. Where we compared them, HSE06's gaps of such cells lay from about 1.5 eV under measured ones (SiO₂ and AlN) to about 1 over (Nb₂O₅), so whether a level near an edge is in a real film's gap isn't settled.", "check_against_measurements": "We found no measured level of an identified defect in an amorphous nitride. In HSE06, eleven vertical levels in amorphous oxides were 0.9 eV from measured absorption, photoemission and detrapping energies (root mean square), which misses our bar of 0.6, though an absorption also has the attraction that these leave out. The error in a change was 1.2 eV, against 2.1 for predicting none. HSE06's thermodynamic levels in two silicate glasses failed against redox potentials in melts: under 80% of pairs were in order, and changes were worse than predicting none. A melt compensates each charge and these cells don't, and the errors follow the defect's charge, by about 1 eV for each unit.", "definitions": "A level is the Fermi level at which two relaxed charges are equal in energy, whatever barrier lies between them. A vertical level keeps the atoms of its first charge, and has no attraction between electron and hole. Each method's edges are its own highest filled and lowest empty levels of the same cell with nothing added. They can be tail states, and they and the film's own traps can lie on the miscoordinated atoms that a fast quench leaves. U is the level at which a charge gains an electron less that at which it loses one. It is given only at sites where every carrier is on or beside the defect, and the spin on the Al changes in both steps with no bond between anions made or broken, so its mean needn't be the difference of the mean levels. A carrier counts as spread if under about half of it lies in a sphere of 15 atoms' volume. So small a cell can't hold a shallow, hydrogen-like state. A state with no unpaired electron is spin-restricted. Each method has its own state of each charge, which is the lowest that it found, except that one with a spread carrier has to be 0.7 eV lower to count, and one with a carrier trapped elsewhere 0.5 eV. Charges that weren't tried can be lower, as the film itself can trap further carriers. A bond is any contact within 0.45 Å of the covalent radii's sum that no third atom bridges at over 80°. Formation energies have the Fermi level at the method's own valence edge, and exchange atoms with fcc Al and Si. They leave out what the glass itself gained, where undoing the defect shows a gain. If the Al held all the change, its formal valence would be the charge plus 4. An atom's spin or share is that in its Voronoi cell.", "charges_tried": ["0", "−1"], "site": "2 of 6", "place_angstrom": [6.57, 5.06, 5.15], "bonds_of_the_Si_that_was_there_in_r2scan": "O at 1.62, N at 1.74, N at 1.75, N at 1.78 Å", "the_host_cells_atoms_by_number_of_bonds_in_r2scan": {"N": {"3": 44}, "O": {"2": 21, "3": 1}, "Si": {"4": 43, "5": 1}}, "structure_before_relaxing_made_from_the_r2scan_host": {"lattice_angstrom": [[11.263, -0.016, 0.034], [-0.017, 10.903, 0.056], [0.034, 0.056, 10.665]], "positions_angstrom": {"N1": [6.02, 0.72, 3.54], "N2": [8.65, 7.94, 7.77], "N3": [4.71, 7.51, 4.01], "N4": [7.74, 3.04, 8.18], "N5": [6.32, 3.41, 5.76], "N6": [2.37, 7.29, 5.45], "N7": [6.5, 10.7, 0.97], "N8": [9.62, 5.68, 1.91], "N9": [10.69, 3.6, 8.2], "N10": [6.73, 6.62, 5.93], "N11": [1.25, 10.53, 1.09], "N12": [2.36, 8.03, 0.31], "N13": [1.79, 3.39, 8.07], "N14": [4.74, 6.95, 9.86], "N15": [2.64, 7.97, 8.29], "N16": [6.69, 5.69, 8.48], "N17": [4.61, 8.49, 6.54], "N18": [7.08, 6.24, 0.83], "N19": [3.99, 10.61, 2.2], "N20": [11.16, 1.14, 9.6], "N21": [6.16, 3.87, 10.51], "N22": [10.05, 3.63, 3.53], "N23": [0.13, 8.1, 6.72], "N24": [7.45, 0.67, 6.04], "N25": [9.88, 1.01, 4.5], "N26": [3.45, 3.3, 0.99], "N27": [0.91, 2.76, 0.24], "N28": [10.05, 10.53, 7.37], "N29": [9.3, 9.41, 5.38], "N30": [0.41, 9.38, 9.29], "N31": [7.08, 8.58, 10.02], "N32": [9.05, 10.04, 9.87], "N33": [0.37, 3.45, 5.36], "N34": [3.88, 5.75, 7.33], "N35": [4.93, 4.99, 4.56], "N36": [2.87, 6.47, 2.73], "N37": [0.07, 6.18, 4.13], "N38": [4.34, 9.75, 10.13], "N39": [4.14, 2.52, 3.79], "N40": [4.3, 4.11, 8.98], "N41": [4.5, 10.82, 5.25], "N42": [9.05, 2.83, 6.14], "N43": [6.81, 9.15, 4.66], "N44": [0.33, 7.7, 1.61], "O45": [0.87, 5.58, 6.73], "O46": [2.13, 9.99, 6.81], "O47": [8.67, 4.71, 10.08], "O48": [5.34, 8.25, 1.4], "O49": [2.15, 9.01, 3.32], "O50": [10.62, 1.09, 1.84], "O51": [9.45, 7.24, 10.31], "O52": [1.65, 5.37, 0.57], "O53": [4.24, 11.06, 7.78], "O54": [6.55, 0.19, 8.98], "O55": [9.15, 7.69, 3.39], "O56": [7.66, 3.94, 2.01], "O57": [3.64, 3.22, 6.32], "O58": [5.13, 4.85, 2.14], "O59": [8.9, 5.35, 7.1], "O60": [8.79, 10.11, 2.89], "O61": [8.21, 1.54, 2.19], "O62": [2.38, 0.68, 3.57], "O63": [4.5, 1.57, 9.88], "O64": [5.68, 2.27, 1.63], "O65": [7.86, 5.13, 4.17], "O66": [1.39, 3.97, 2.74], "Si67": [9.17, 3.78, 7.54], "Si68": [4.98, 9.83, 1.1], "Si69": [5.76, 7.96, 5.31], "Si70": [3.78, 10.08, 6.59], "Si71": [7.27, 4.25, 9.29], "Si72": [7.35, 10.28, 10.2], "Si73": [10.47, 6.95, 2.75], "Si74": [2.31, 10.43, 2.49], "Si75": [4.16, 0.69, 3.67], "Si76": [7.44, 2.35, 6.53], "Si77": [3.55, 8.22, 9.74], "Si78": [7.74, 6.49, 7.34], "Si79": [1.84, 6.79, 1.35], "Si80": [8.65, 8.37, 9.45], "Si81": [8.77, 5.95, 0.44], "Si82": [2.97, 7.76, 3.92], "Si83": [6.52, 4.7, 1.21], "Si84": [4.6, 3.12, 10.29], "Si85": [6.26, 10.78, 5.0], "Si86": [4.7, 3.4, 5.12], "Si87": [1.82, 3.86, 1.15], "Si88": [3.39, 7.29, 6.86], "Si89": [8.44, 8.99, 4.02], "Si90": [8.8, 4.58, 2.96], "Si91": [10.44, 10.63, 9.03], "Si92": [3.3, 4.08, 7.65], "Si93": [0.54, 2.77, 9.19], "Si94": [6.69, 1.04, 2.08], "Si95": [9.17, 0.13, 5.87], "Si96": [4.92, 0.19, 9.16], "Si97": [4.42, 5.98, 3.3], "Si98": [4.96, 5.7, 8.7], "Si99": [0.39, 1.11, 0.57], "Si100": [9.43, 0.71, 2.86], "Si101": [6.05, 7.44, 0.16], "Si102": [0.29, 4.42, 3.88], "Si103": [0.62, 4.0, 6.96], "Si104": [0.92, 8.96, 0.34], "Si105": [0.73, 6.83, 5.68], "Si106": [1.29, 8.92, 7.8], "Si107": [9.85, 8.82, 6.84], "Si108": [4.48, 3.11, 2.29], "Si109": [10.15, 2.64, 4.91], "Al110": [6.57, 5.06, 5.15]}}, "gap_in_hse06_ev": 4.63, "gap_in_r2scan_ev": 3.67, "levels": [{"charges": "0/−1", "above_valence_edge_in_hse06_ev": 0.87, "below_conduction_edge_in_hse06_ev": 3.76, "above_valence_edge_in_r2scan_ev": 0.37, "notes_on_hse06": ["Here a carrier lies mainly on the film's atoms beyond the defect's first neighbours at charge 0, in a trap that the film has anyway or that the defect made."]}], "states_in_hse06": [{"charge": "0", "unpaired_electrons": 1, "carriers": "some trapped elsewhere in the film", "lowest_of_the_charges_tried_at_fermi_levels": "below 0.87 eV", "formation_energy_in_r2scan_ev": 0.29, "bonds_of_the_added_Al": "O at 1.70, N at 1.87, N at 1.88, N at 2.17 Å", "atoms_with_most_spin": [{"atom": "N1", "spin": 0.72, "from_the_added_atom_angstrom": 4.7, "bonds": "Si at 1.70, Si at 1.71, Si at 2.02 Å"}], "unpaired_electrons_tried_in_either_method": [1], "starts": {"HSE06": 3, "r²SCAN": 11}, "largest_force_ev_per_angstrom": 0.015, "relaxed_positions_of_atoms_that_moved_over_0.15_angstrom": {"N1": [6.03, 0.54, 3.51], "N3": [4.65, 7.33, 4.08], "N18": [7.26, 6.33, 0.65], "N26": [3.58, 3.42, 1.23], "N35": [4.87, 4.51, 3.89], "N39": [4.11, 2.19, 3.94], "N40": [4.24, 4.17, 9.12], "O51": [9.55, 7.3, 10.2], "O58": [5.21, 5.55, 1.73], "O62": [2.29, 0.47, 3.64], "O64": [5.75, 2.42, 1.89], "O65": [8.1, 5.24, 4.14], "Si75": [4.02, 0.5, 3.74], "Si81": [8.9, 5.97, 0.32], "Si83": [6.57, 4.88, 1.15], "Si84": [4.63, 3.2, 10.44], "Si86": [4.66, 3.24, 5.15], "Si97": [4.42, 5.97, 3.07], "Si108": [4.51, 3.16, 2.65], "Al110": [6.67, 4.97, 5.01]}}, {"charge": "−1", "unpaired_electrons": 0, "lowest_of_the_charges_tried_at_fermi_levels": "above 0.87 eV", "formation_energy_in_r2scan_ev": 0.66, "correction_included_in_hse06_ev": 0.26, "bonds_of_the_added_Al": "O at 1.70, N at 1.87, N at 1.88, N at 2.11 Å", "unpaired_electrons_tried_in_either_method": [0], "starts": {"HSE06": 1, "r²SCAN": 6}, "largest_force_ev_per_angstrom": 0.042, "relaxed_positions_of_atoms_that_moved_over_0.15_angstrom": {"N3": [4.66, 7.33, 4.09], "N5": [6.24, 3.26, 5.72], "N18": [7.26, 6.33, 0.65], "N26": [3.57, 3.45, 1.22], "N35": [4.9, 4.52, 3.9], "N39": [4.0, 2.25, 3.93], "N40": [4.25, 4.16, 9.13], "O51": [9.55, 7.3, 10.2], "O58": [5.22, 5.56, 1.73], "O62": [2.33, 0.48, 3.66], "O64": [5.7, 2.42, 1.84], "O65": [8.09, 5.23, 4.14], "Si75": [4.12, 0.53, 3.72], "Si81": [8.9, 5.97, 0.32], "Si83": [6.56, 4.88, 1.15], "Si84": [4.64, 3.19, 10.46], "Si86": [4.65, 3.23, 5.14], "Si97": [4.43, 5.98, 3.08], "Si108": [4.5, 3.16, 2.64], "Al110": [6.65, 4.95, 5.0]}}]}